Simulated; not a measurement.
{"formula": "SmScSi", "space_group": "I4/mmm", "property": "electric field gradients and quadrupole couplings", "method": {"name": "r²SCAN", "program": "our DFT code", "known_error": "In our tests on 74 crystals, none a known magnet or with a U, 83 quadrupole couplings lay typically 10% from the measured ones, but small ones can be far off, and in four salts with nearly degenerate d orbitals Fe's Mössbauer splittings were mostly 1.6 to 3 times too large."}, "notes": ["The gradients are for atoms at rest. Vzz is the tensor's principal value of largest size. A coupling is the size of eQVzz/h, for the isotope's tabulated quadrupole moment Q (Stone, IAEA, INDC(NDS)-0833, 2021).", "The gradients are those of the magnetic state, whose order, uneven filling of the orbitals or slight distortion can give a site a gradient or an asymmetry that the structure's symmetry forbids. Where it makes a site's atoms differ, the largest is given. An NQR line leaves out the hyperfine field of that order, which would split it.", "In our tests on five metals of lanthanides with 4f in the core, each relaxed in both codes, our DFT code's and VASP's gradients at atoms other than the lanthanide and Pt differed by up to a quarter, and small ones and their asymmetries by more.", "Any hyperfine field from the 4f moments of Sm is left out.", "The remaining notes are on the crystal's structure and ground state.", "Sm is calculated as trivalent, with its 4f electrons held in the core, so their moment and levels are left out. Its PAW file is pslibrary's, regenerated with an added f projector that was set by agreement with VASP.", "r²SCAN can give a metal moments that are too large, or that the real one lacks, and can choose the wrong order."], "caution": "Some of these results are doubtful; see the notes after them.", "structure": {"cell": {"a": 4.26, "c": 15.724}, "sites": [["Sm", "4e", 0, 0, 0.1776], ["Sc", "4c", 0, 0.5, 0], ["Si", "4e", 0, 0, 0.3765]], "relaxed_in": "r²SCAN", "starting_structure": "a measured one from the Crystallography Open Database"}, "values": {"sites": {"Sm": {"Vzz_1e21_V_per_m2": null}, "Sc": {"Vzz_1e21_V_per_m2": 1.65, "asymmetry": 0.97, "isotope": "45Sc", "quadrupole_coupling_size_MHz": 8.79, "highest_NQR_line_MHz": 1.69}, "Si": {"Vzz_1e21_V_per_m2": -0.35, "asymmetry": 0.0}}}, "ground_state": {"method": "r²SCAN", "program": "our DFT code", "energy_above_hull_meV_per_atom": 0, "magnetic_order_without_4f_moments": "ferromagnetic"}, "notes_on_the_results": {"notes": ["In 10²¹ V/m², Vzz comes out as −2.7 (asymmetry 0.00) at Sm. That isn't given as a value, since the 4f electrons are frozen as a round shell, which leaves out their own gradient.", "At Si, a coarser mesh of k-points may change the gradient by up to a quarter, or by 0.04 × 10²¹ V/m² where it is small.", "Where the asymmetry is near 1, Vzz's sign and axis say little."]}, "run_times": {"this_property": ["Our DFT code, r²SCAN single point with electric field gradients, 2 runs (6 atoms, spin-polarised): 18 s (1,600 k-points) and 30 s (3,087 k-points) on 16 vCPUs (AMD EPYC)."]}}